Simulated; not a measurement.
{"formula": "AgMn2Br6", "space_group": "P-31m", "property": "band gap", "method": {"name": "HSE06, without phonons or spin–orbit coupling", "program": "dft", "known_error": "In our tests HSE06 and r²SCAN disagreed on which magnets are half-metals, as on Co₂MnSi and Co₂FeSi, and we have no test of one spin's gap against measurement."}, "notes": ["HSE06 exaggerates a metal's splitting of the spins, and can make a half-metal of one that really has no such gap, or no moments.", "The calculation keeps the crystal's symmetry, so it could miss a gap that needs orbitals or charges to order, or atoms to pair.", "The remaining notes are on the crystal's structure and ground state.", "r²SCAN+U+rVV10 can choose the wrong magnetic order, or give one to a crystal that really has none."], "caution": "The crystal's structure or ground state is in some doubt; see the notes after the results.", "values": {"band_gap_eV": 0.0, "gap_of_one_spin_eV": 4.22, "sizes_of_the_largest_moments_within_atomic_spheres_μB": {"Mn": 4.44, "Ag": 0.14}}, "structure": {"cell": {"a": 6.648, "c": 6.134}, "sites": [["Ag", "1a", 0, 0, 0], ["Mn", "2d", "1/3", "2/3", 0.5], ["Br", "6k", 0.3455, 0, 0.2556]], "relaxed_in": "r²SCAN+U+rVV10 (U = 1.7 eV on Mn)", "starting_structure": "a calculated one from the Alexandria database"}, "ground_state": {"method": "r²SCAN+U+rVV10", "program": "dft", "energy_above_hull_meV_per_atom": 35, "band_gap_eV": 0.0, "magnetic_order": "ferromagnetic"}, "notes_on_the_results": {"notes": ["It is a half-metal in HSE06: the minority spin has a gap of 4.22 eV, with the Fermi level about 0.7 eV above the gap's lower edge.", "In r²SCAN+U+rVV10 it is a half-metal too.", "The remaining notes are on the crystal's structure and ground state.", "The crystal comes out as a metal with its U, which suits insulators: a U favours moments, and an order of charges or orbitals that would open a gap can be missed."]}, "run_times": {"this_property": ["HSE06 single point with band energies, 2 runs (9 atoms, 80 k-points, bands at 8 k-points, spin-polarised): 36 to 76 s each on 16 vCPUs.", "PBEsol+U single point, 2 runs (9 atoms, 12 k-points, spin-polarised): 8 to 9 s each on 4 vCPUs (Intel Xeon).", "PBEsol+U search for the lowest filling of the orbitals (9 atoms, 12 k-points, spin-polarised, light settings): 9 s on 4 vCPUs (Intel Xeon).", "Together these used 32 vCPU-minutes."]}}